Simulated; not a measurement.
{"formula": "Na2MgZrTe4", "space_group": "P2/m", "property": "relaxed structure and formation energy", "method": {"name": "r²SCAN+rVV10", "program": "dft"}, "notes": ["A learned potential took the relaxation's first steps, and DFT finished it. No distortion of lower symmetry was looked for, except any that an order of spins or orbitals brings, so the crystal may be unstable against one.", "The values with spin–orbit coupling rest on a further run, with no atom moved. All the others leave it out.", "The hull is built from a list of measured and predicted phases of these elements, in the same method. Most of those were relaxed by a learned potential and then loosely by DFT, which in a few left the potential's cell as it was.", "In our tests the cohesive energies of 22 transition metals missed by 0.4 eV per atom on average, and a compound carries its elements' errors in proportion.", "A label such as Na1 counts that element's sites, in the structure's order.", "The formation energy is relative to bcc Na, hcp Mg, ω-Zr (lower in r²SCAN+rVV10 than its usual form) and trigonal Te.", "Our list of phases has no other structure of this formula, so none was compared.", "Its two gaps alone don't show whether spin–orbit coupling has inverted the bands.", "With spin–orbit coupling a gap in r²SCAN+rVV10 is usually too narrow, unless the bands are inverted, so it needn't be nearer the real one than the gap without."], "caution": "Some of these results are doubtful; see the notes after them.", "values": {"formation_energy_eV_per_atom": -1.091, "energy_above_hull_meV_per_atom": 12, "cohesive_energy_eV_per_atom": 3.6, "band_gap_eV": 0.36, "gap_is_direct": true, "least_direct_gap_eV": 0.36, "density_g_per_cm3": 4.88, "volume_Å3_per_atom": 28.56, "magnetic_order": "none", "formation_energy_with_spin_orbit_eV_per_atom": -1.084, "band_gap_with_spin_orbit_eV": 0.08, "least_direct_gap_with_spin_orbit_eV": 0.08, "dimensions_of_bonding": 3, "is_polar": false, "nearest_neighbours_Å": {"Zr–Te": 2.92, "Mg–Te": 2.94, "Na–Te": 3.14}, "neighbours": {"Na1": "6 Te (4 at 3.19 and 2 at 3.22 Å) [NaTe₆ octahedron, angles 83 to 97°]", "Na2": "6 Te (2 at 3.14 and 4 at 3.19 Å) [NaTe₆ octahedron, angles 83 to 97°]", "Mg": "6 Te (4 at 2.94 and 2 at 3.00 Å) [MgTe₆ octahedron]", "Zr": "6 Te (2 at 2.92 and 4 at 2.94 Å) [ZrTe₆ octahedron]", "Te1": "1 Zr at 2.92 Å, 2 Mg at 2.94 Å and 3 Na (2 at 3.19 and 1 at 3.22 Å)", "Te2": "2 Zr at 2.94 Å, 1 Mg at 3.00 Å and 3 Na (1 at 3.14 and 2 at 3.19 Å)"}, "lowest_mixture_of_other_formulas": [{"formula": "Na2ZrTe3", "space_group": "C2/m", "share_of_atoms": 0.75, "formation_energy_eV_per_atom": -1.127, "structure_is_by_analogy": true}, {"formula": "MgTe", "space_group": "P6_3mc", "share_of_atoms": 0.25, "formation_energy_eV_per_atom": -1.029, "structure_is_from": "the Materials Project"}], "energy_above_that_mixture_meV_per_atom": 12}, "structure": {"cell": {"a": 7.351, "b": 4.21, "c": 7.773, "beta": 108.24}, "sites": [["Na", "1a", 0, 0, 0], ["Na", "1e", 0.5, 0.5, 0], ["Mg", "1f", 0, 0.5, 0.5], ["Zr", "1g", 0.5, 0, 0.5], ["Te", "2m", 0.2436, 0, 0.7202], ["Te", "2n", 0.2639, 0.5, 0.2742]], "relaxed_in": "r²SCAN+rVV10", "before_relaxation": {"source": "a calculated one from the Alexandria database", "space_group": "P2/m", "cell": {"a": 7.422, "b": 4.238, "c": 7.907, "beta": 108.06}, "sites": [["Na", "1a", 0, 0, 0], ["Na", "1e", 0.5, 0.5, 0], ["Mg", "1f", 0, 0.5, 0.5], ["Zr", "1g", 0.5, 0, 0.5], ["Te", "2m", 0.2424, 0, 0.7169], ["Te", "2n", 0.2661, 0.5, 0.2772]]}}, "notes_on_the_results": {"notes": ["With a gap as narrow as this crystal's, r²SCAN+rVV10 can put the wrong valley lowest, as it does in Ge.", "Through its 6 Te, Na1 shares edges with 6 Na, 4 Mg and 2 Zr, and corners with 6 Zr. Through its 6 Te, Na2 shares edges with 6 Na, 2 Mg and 4 Zr, and corners with 6 Mg. Through its 6 Te, Mg shares edges with 6 Na, 2 Mg and 4 Zr, and corners with 6 Na. Through its 6 Te, Zr shares edges with 6 Na, 4 Mg and 2 Zr, and corners with 6 Na.", "No moments survive from a start with parallel spins.", "The band gap is direct, at Γ.", "In r²SCAN+rVV10, a gap as narrow as this crystal's is often half the real one, or less."], "on_the_method": {"known_error": "On compounds with a large volume per atom in our tests, it missed measured formation enthalpies by 0.06 eV per atom and volumes by 1.7% on average. Its competing phases and elements may have used any of our builds. Put on one zero, their energies agreed within 0.13 meV per atom in nine of ten, but about one magnetic run in fifty ended in another state."}}, "run_times": {"relaxation_and_ground_state": ["The learned potential PET-MAD, first guess at the structure, which DFT may not use (8 atoms): 11 s on 4 vCPUs (AMD EPYC).", "r²SCAN+rVV10 single point, 5 runs (8 atoms): from 12 s (54 k-points, light settings) to 22 s (168 k-points) on 4 vCPUs (Intel Xeon), summing to 80 s.", "r²SCAN+rVV10 single point (8 atoms, 256 k-points): 13 s on 16 vCPUs (Intel Xeon).", "r²SCAN+rVV10 relaxation (8 atoms, 80 k-points, 5 steps): 18 s on 16 vCPUs (Intel Xeon).", "r²SCAN+rVV10 single point with band energies (8 atoms, 96 k-points, bands at 180 k-points): 10 s on 16 vCPUs (Intel Xeon).", "r²SCAN+rVV10 single point with band energies, 3 runs (8 atoms, 96 k-points): from 14 s to 15 s (both of those: bands at 6 k-points) on 4 vCPUs (Intel Xeon), summing to 44 s.", "r²SCAN+rVV10+SOC single point with band energies, 2 runs (8 atoms, 54 k-points): 9 s (with a search for the band edges over many further k-points) and 16 s (bands at 13 k-points) on 16 vCPUs.", "Together these used 27 vCPU-minutes."]}}